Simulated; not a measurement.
{"formula": "KSr4Sb3O12", "space_group": "Im-3m", "property": "relaxed structure and formation energy", "method": {"name": "r²SCAN", "program": "dft", "known_error": "On oxides and halides in our tests, it missed measured formation enthalpies by 0.07 eV per atom and volumes by 1% on average. Its competing phases and elements may have used any of our builds. Put on one zero, their energies agreed within 0.13 meV per atom in nine of ten, but about one magnetic run in fifty ended in another state."}, "notes": ["A learned potential took the relaxation's first steps, and DFT finished it. No distortion of lower symmetry was looked for, except any that an order of spins or orbitals brings, so the crystal may be unstable against one.", "The values with spin–orbit coupling rest on a further run, with no atom moved. All the others leave it out.", "The hull is built from a list of measured and predicted phases of these elements, in the same method. Most of those were relaxed by a learned potential and then loosely by DFT, which in a few left the potential's cell as it was.", "A label such as O1 counts that element's sites, in the structure's order.", "The formation energy is relative to bcc K, fcc Sr (ferromagnetic in r²SCAN, unlike the real metal; the moments lower that metal by about 8 meV per Sr atom), rhombohedral Sb and O₂ molecules.", "Our list of phases has no other structure of this formula, so none was compared.", "The gap in r²SCAN is typically 20 to 30% too narrow, by our tests."], "caution": "Some of these results are doubtful; see the notes after them.", "structure": {"cell": {"a": 8.286}, "sites": [["K", "2a", 0, 0, 0], ["Sr", "8c", 0.25, 0.25, 0.25], ["Sb", "6b", 0, 0.5, 0.5], ["O", "12d", 0.25, 0, 0.5], ["O", "12e", 0.2762, 0, 0]], "relaxed_in": "r²SCAN", "before_relaxation": {"source": "a guess, made by putting other elements into a known structure and scaling its cell", "space_group": "Im-3m", "cell": {"a": 8.368}, "sites": [["K", "2a", 0, 0, 0], ["Sr", "8c", 0.25, 0.25, 0.25], ["Sb", "6b", 0, 0.5, 0.5], ["O", "12d", 0.25, 0, 0.5], ["O", "12e", 0.2686, 0, 0]]}}, "values": {"formation_energy_eV_per_atom": -2.235, "energy_above_hull_meV_per_atom": 129, "cohesive_energy_eV_per_atom": 4.72, "band_gap_eV": 3.18, "density_g_per_cm3": 5.53, "volume_Å3_per_atom": 14.22, "magnetic_order": "none", "formation_energy_with_spin_orbit_eV_per_atom": -2.229, "band_gap_with_spin_orbit_eV": 3.18, "dimensions_of_bonding": 3, "is_polar": false, "nearest_neighbours_Å": {"Sb–O": 1.85, "K–O": 2.29, "Sr–O": 2.93}, "neighbours": {"K": "6 O at 2.29 Å [KO₆ octahedron]", "Sr": "12 O (6 at 2.93 and 6 at 2.94 Å) [SrO₁₂ cuboctahedron]", "Sb": "6 O (2 at 1.85 and 4 at 2.07 Å)", "O1": "2 Sb at 2.07 Å (180° apart) and 4 Sr at 2.93 Å", "O2": "1 Sb at 1.85 Å, 1 K at 2.29 Å and 4 Sr at 2.94 Å"}, "shortest_distances_of_other_pairs_Å": {"K–Sr": 3.59, "Sr–Sb": 3.59}, "lowest_mixture_of_other_formulas": [{"formula": "Sr2Sb2O7", "space_group": "Imma", "share_of_atoms": 0.55, "formation_energy_eV_per_atom": -2.335, "structure_is_from": "the Materials Project"}, {"formula": "KSr2SbO5", "space_group": "Immm", "share_of_atoms": 0.45, "formation_energy_eV_per_atom": -2.4, "structure_is_by_analogy": true}], "energy_above_that_mixture_meV_per_atom": 129}, "notes_on_the_results": {"notes": ["Through its 12 O, Sr shares faces with 6 Sr and 6 Sb, and corners with 12 Sr. Through its 6 O, Sb shares faces with 8 Sr, and corners with 4 Sb (Sb–O–Sb 180°). That count leaves out K.", "No moments survive from a start with parallel spins.", "Whether the band gap is direct is left open, since the calculated cell is nearly 4 copies of a smaller one, whose bands it folds together."]}, "run_times": {"relaxation_and_ground_state": ["The learned potential PET-MAD, first guess at the structure, which DFT may not use (20 atoms): 20 s on 4 vCPUs (AMD EPYC).", "r²SCAN single point, 3 runs (20 atoms): from 6 s (3×3×3 k-mesh) to 13 s (32 k-points, spin-polarised) on 4 vCPUs (Intel Xeon), summing to 31 s.", "r²SCAN relaxation (20 atoms, 32 k-points, 5 steps): 30 s on 4 vCPUs (Intel Xeon).", "r²SCAN single point with band energies, 2 runs (20 atoms, 32 k-points): 13 s (bands at 4 k-points) and 16 s (bands at 19 k-points) on 4 vCPUs (Intel Xeon).", "r²SCAN+SOC single point with band energies (20 atoms, 3×3×3 k-mesh, bands at 6 k-points): 8 s on 16 vCPUs (Intel Xeon).", "Together these used 9.5 vCPU-minutes."]}}